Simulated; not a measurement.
{"kind": "a ferroelectric domain wall in a random alloy", "material": "Al₀.₅₄₂Sc₀.₄₅₈N", "phase": "wurtzite (P6₃mc), whose non-polar parent has flat hexagonal layers. That phase is assumed, and needn't be the stable one, nor switch in practice", "condition": "on its own relaxed lattice", "wall": "180° wall on (11-20), the armchair inversion boundary", "method": "Plane-wave PAW DFT at 0 K, with no applied field and no zero-point energy, in the DFT code, whose builds are named with the runs below. The main method is r²SCAN+rVV10, on whose forces the structures were relaxed. The periodic cell has 240 sites and two walls, and is 25 Å long. It holds one random arrangement (number 1), with the guests spread evenly over the planes, and its lattice is the single domain's, relaxed in the host's shape. The wall's energy is the mean of four walls, from two cells in which the domains have changed places, so that the alloy's local preference for either domain cancels. One wall was then put at four places, 1.7 Å apart, which climbing elastic bands join, with the wall held flat, so that all the rows of atoms in one plane reverse together. A wall that moves row by row meets lower barriers. The learned potential PET-MAD proposed starts and steps. It relaxed 6 shaken copies of each single domain, 11 of each place of the wall and several starting paths for each band, and DFT tried the lowest. A copy of a single domain in which a row had reversed wasn't counted, though in a rich alloy one can be lower. The values in r²SCAN, PBEsol, LDA and HSE06 are single points on the main method's structures, stretched as each one's lattice of the pure host is, which tend to agree better than separate relaxations would. In a rich alloy the pure host's stretch leaves the other methods under stress. The DFT code's energies are on a shifted 2×2×1 k-mesh, at a cutoff of 540 eV (510 in HSE06). Its search for lower electronic states was on for each of those points, which were closed shells, without spin.", "numerical_checks": "One arrangement in a small cell is only a sample. Along one series of AlScN the wall's energy strayed from a smooth trend by up to about 20%. Barriers hold only for the cell that is named, since in AlN eight lone defects' effects on one changed by 100% of their mean size, on average, in a cell of twice the area.", "series": ["The 180° wall on (11-20), the armchair inversion boundary, in AlN alloyed with Sc, in arrangement 1, changing the share of its Al that is replaced", "The 180° wall on (11-20), the armchair inversion boundary, in AlN with about 46% of its Al replaced, in arrangement 1, changing the guests"], "lab_check": "No measured barrier or binding energy was found, nor any directly measured wall energy, so those are unchecked. The main method met five of six marks on walls' structure and gap, which were set beforehand. At GaN's (10-10) wall one domain's Ga layers lie 7.5 pm along c from the other's N layers, against a measured 8 ± 1 (7% less), and the wall expands by 4.7 pm, against 0 ± 4, which is the miss (1.7% of the planes' spacing; Labat et al., doi:10.1021/acsnano.5b03857). That plane is lower than (11-20), as is seen. The gap there is unchanged within 0.4%, where luminescence suggests a fall of 0.55% (arXiv:1607.04036). That met its mark only barely, so small changes of a gap shouldn't be trusted. In GaN with 31% Sc, the steps between facing columns are 2% larger for the metals, and 15% smaller for N, than those imaged in a film that its authors modelled at that share (arXiv:2312.08645).", "wall_energy_mJ_per_m2": {"r²SCAN+rVV10": 166, "r²SCAN": 161, "PBEsol": 152, "LDA": 159, "HSE06": 157}, "mean_barrier_of_the_three_steps_in_both_directions_mJ_per_m2": {"r²SCAN+rVV10": 117, "r²SCAN": 119, "PBEsol": 101, "LDA": 106, "HSE06": 115}, "agreement": "The methods agree on the sign of the wall's energy, and span 8% of the largest value. The methods agree on the sign of the mean barrier to one step of the wall, and span 15% of the largest value.", "frame": "The wall lies in the xy plane, with the domain A above it and B below, and a step moves it upwards, so that B grows. From the non-polar parent, A's cations are shifted against its anions towards +x, and B's towards −x, and at a 90° wall both towards +z as well. A row is a line of atoms along x.", "steps": [{"band": 1, "cations_in_the_rows_that_reverse": {"Al": 5, "Sc": 3}, "barrier_upwards_and_downwards_eV": {"r²SCAN+rVV10": [0.904, 1.009], "r²SCAN": [0.92, 1.023], "PBEsol": [0.792, 0.88], "LDA": [0.816, 0.916], "HSE06": [0.896, 0.987]}}, {"band": 2, "cations_in_the_rows_that_reverse": {"Sc": 4, "Al": 4}, "barrier_upwards_and_downwards_eV": {"r²SCAN+rVV10": [0.778, 0.885], "r²SCAN": [0.797, 0.9], "PBEsol": [0.667, 0.784], "LDA": [0.693, 0.809], "HSE06": [0.77, 0.876]}}, {"band": 3, "cations_in_the_rows_that_reverse": {"Al": 4, "Sc": 4}, "barrier_upwards_and_downwards_eV": {"r²SCAN+rVV10": [0.564, 0.824], "r²SCAN": [0.584, 0.836], "PBEsol": [0.498, 0.695], "LDA": [0.509, 0.726], "HSE06": [0.564, 0.809]}}], "in_r²SCAN+rVV10": {"lattice_Å": {"a": 3.347, "c": 4.892}, "shift_between_the_domains_as_a_share_of_the_pure_host's": 0.744, "wall's_area_in_the_cell_Å2": 113.5, "pure_host's_wall_energy_mJ_per_m2": 299, "bonds_and_charges": {"about": "An ion's neighbours are the counter-ions within 1.27 times the mean of its three shortest bonds.", "in_a_single_domain": {"Al": {"ions_by_number_of_neighbours": {"4": 65}, "shortest_mean_longest_bond_Å": [1.848, 1.918, 2.027], "least_and_most_Bader_charge": [2.48, 2.5]}, "N": {"least_and_most_Bader_charge": [-2.5, -1.8]}, "Sc": {"ions_by_number_of_neighbours": {"4": 45, "5": 10}, "shortest_mean_longest_bond_Å": [2.004, 2.108, 2.656], "least_and_most_Bader_charge": [1.86, 1.9]}}, "within_2.9_Å_of_the_walls": {"Al": {"ions_by_number_of_neighbours": {"4": 35}, "shortest_mean_longest_bond_Å": [1.847, 1.916, 2.033], "least_and_most_Bader_charge": [2.48, 2.5]}, "N": {"least_and_most_Bader_charge": [-2.49, -1.96]}, "Sc": {"ions_by_number_of_neighbours": {"4": 22, "5": 7}, "shortest_mean_longest_bond_Å": [1.994, 2.117, 2.652], "least_and_most_Bader_charge": [1.87, 1.9]}}}}, "gap_on_the_k-mesh,_which_misses_Γ,_in_a_single_domain_and_with_the_walls_eV": {"r²SCAN+rVV10": [3.6, 3.37], "HSE06": [4.49, 4.26]}, "structure_in_r²SCAN+rVV10": {"about": "The atoms within 2.9 Å of the plane where the domains were joined, in Å.", "cell": [[9.784, 0.0, 0.0], [0.0, 11.595, 0.0], [-0.002, 2.765, 25.13]], "atoms": ["Sc -0.081 4.791 -2.510", "Al 2.195 6.686 -2.442", "N 0.303 6.835 -2.480", "N 2.556 4.781 -2.408", "Sc -0.109 10.589 -2.593", "Al 2.212 0.971 -2.511", "N 0.310 1.081 -2.512", "N 2.638 10.716 -2.534", "Sc 4.716 4.812 -2.496", "Al 7.147 6.694 -2.422", "N 5.285 6.795 -2.284", "N 7.570 4.858 -2.468", "Sc 4.793 10.616 -2.550", "Al 7.151 0.917 -2.673", "N 5.282 0.956 -2.734", "N 7.489 10.612 -2.671", "Al -0.270 1.931 -0.904", "Al 2.253 3.730 -0.811", "N 0.346 3.672 -0.847", "N 2.751 1.888 -0.882", "Al -0.166 7.652 -0.844", "Sc 2.376 9.562 -0.832", "N 0.154 9.502 -0.880", "N 2.701 7.495 -0.838", "Sc 4.878 1.860 -0.952", "Al 7.142 3.866 -0.922", "N 5.237 3.833 -0.833", "N 7.547 1.985 -1.096", "Al 4.631 7.663 -0.776", "Sc 7.256 9.480 -0.922", "N 5.021 9.514 -0.721", "N 7.711 7.503 -0.857", "Sc 0.132 10.634 0.848", "Al 2.843 0.906 0.782", "N -0.197 1.105 0.834", "N 2.266 10.739 0.852", "Sc 0.238 4.735 0.881", "Al 2.771 6.648 0.848", "N -0.082 6.787 0.868", "N 2.509 4.711 0.892", "Al 5.306 10.490 0.878", "Sc 7.473 0.980 0.823", "N 4.840 0.708 0.807", "N 7.288 10.558 0.806", "Sc 5.120 4.862 0.900", "Al 7.776 6.640 0.807", "N 4.691 6.858 0.904", "N 7.393 4.782 0.729", "Al 0.384 7.666 2.476", "Sc 2.779 9.659 2.510", "N -0.147 9.463 2.526", "N 2.268 7.638 2.368", "Al 0.413 1.854 2.490", "Al 2.868 3.746 2.545", "N -0.131 3.631 2.549", "N 2.432 1.844 2.464", "Al 5.282 7.635 2.472", "Sc 7.527 9.523 2.548", "N 5.000 9.602 2.580", "N 7.161 7.509 2.352", "Sc 5.046 1.745 2.620", "Sc 7.568 3.696 2.526", "N 4.802 3.804 2.660", "N 7.087 1.697 2.717"]}, "run_times": ["r²SCAN+rVV10 relaxation of the unit cell, with starts or steps proposed by the learned potential PET-MAD, and its Berry phases (4 atoms): 26 s on 8 vCPUs (AMD EPYC).", "r²SCAN+rVV10 relaxations and elastic bands of a clean wall in the DFT code, with starts or steps proposed by the learned potential PET-MAD (60 atoms): 322 s on 8 vCPUs (AMD EPYC).", "r²SCAN+rVV10 single points, with a search for lower electronic states (60 atoms): 61 s on 8 vCPUs (AMD EPYC).", "r²SCAN+rVV10 relaxations of the alloy's two single domains, in the DFT code, with starts or steps proposed by the learned potential PET-MAD (240 atoms): 594 s on 16 vCPUs (AMD EPYC).", "r²SCAN+rVV10 relaxations of the alloy with the wall at one place, in the DFT code, with starts or steps proposed by the learned potential PET-MAD, 5 runs (240 atoms): 394 to 586 s each on 16 vCPUs (AMD EPYC, Intel Xeon).", "r²SCAN+rVV10 elastic bands of one step of the wall, in the DFT code, with starts or steps proposed by the learned potential PET-MAD, 3 runs (240 atoms): 1,766 to 1,800 s each on 16 vCPUs (AMD EPYC).", "r²SCAN+rVV10 single points, with a search for lower electronic states (240 atoms): 2,783 s on 16 vCPUs (AMD EPYC).", "r²SCAN relaxation of the unit cell, with starts or steps proposed by the learned potential PET-MAD, and its Berry phases (4 atoms): 22 s on 8 vCPUs (AMD EPYC).", "r²SCAN single points, with a search for lower electronic states (240 atoms): 2,058 s on 16 vCPUs (AMD EPYC).", "PBEsol relaxation of the unit cell, with starts or steps proposed by the learned potential PET-MAD, and its Berry phases (4 atoms): 20 s on 8 vCPUs (AMD EPYC).", "PBEsol single points, with a search for lower electronic states (240 atoms): 539 s on 16 vCPUs (AMD EPYC).", "LDA relaxation of the unit cell, with starts or steps proposed by the learned potential PET-MAD, and its Berry phases (4 atoms): 17 s on 8 vCPUs (AMD EPYC).", "LDA single points, with a search for lower electronic states (240 atoms): 712 s on 16 vCPUs (AMD EPYC).", "HSE06 relaxation of the unit cell, with starts or steps proposed by the learned potential PET-MAD (4 atoms): 19 s on 8 vCPUs (AMD EPYC).", "HSE06 single points, with a search for lower electronic states (240 atoms): 222 s on one H200."]}